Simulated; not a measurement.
{"material": "amorphous SiO₂/largely crystalline HfO₂ with an oxide layer of W, at 3.6×10¹⁴ cations/cm²", "family": "thinner and thicker dipole layers between amorphous silica and largely crystalline hafnia", "design": {"dopant": "W", "codopant": null, "share": 50, "cations": 4}, "added_cations_1e14_per_cm2": {"W": 3.63}, "method": "Learned potentials made this structure. NEP89 quenched the two films, and PET-MAD relaxed them, and then, with every mass set to 25 u, melted the middle of the stack at 5000 K, held it at 3200 K for 4.5 ps, cooled it to 1400 K in 9 ps and then to 100 K, and relaxed it. r²SCAN at 500 eV (PAW, Γ point, dipole correction) then relaxed it for up to 12 steps, towards 0.12 eV/Å. Atoms tagged 0 stayed where the potentials put them, and those tagged 2 moved as one body. The undoped stacks' and crystalline oxides' values were calculated beforehand in the DFT code, with the same PAW files. A threshold shift is the vacuum step of a blank, which is the same stack with a layer of HfO₂, less this stack's. The blank's layer has as many cations as this one. What HSE06 adds to the blank is taken from a blank with eight. No cell was tested for whether bonds still join the silica to the hafnia.", "check_against_measurements": "At this dose the method failed its check. With La, Al and Y, mean shifts from the blank were 0.165 V off, where predicting no shift gives 0.166, though the three came out in the measured order. From the stack with no layer, which wasn't the check's zero, they were 0.05 V off. The measured values were interpolated or scaled from other doses, and the other elements and quantities are unchecked at this one. No measured shift was compared for W.", "limits": "There is no silicon channel, gate metal or fixed charge, and the layer was put at the interface by hand. The potentials have no explicit long-range electrostatics. PET-MAD's energies favour large dipoles more than r²SCAN's do, so it probably exaggerates differences between layers. The slab's free faces can set its gap. The melt's height is fixed by an assumed volume for each oxide, which the added thickness mostly repeats.", "note": "This is one small glass. Its step scatters from glass to glass by 0.6 to 1.2 V, depending on the layer, so only the mean of many is a prediction. A state's shares are as the DFT code divides it among the atoms, and another division would give other shares.", "zero_of_the_shifts": "The blank only adds HfO₂ to HfO₂, which should shift nothing, yet its vacuum step lies 0.21 ± 0.05 V from that of the stack with no layer, for an unknown cause. So the zero of these shifts is unsure by about that much, and those from the blank were mostly more negative than the measured ones. This layer's mean shift is negative from the blank and positive from the stack with no layer, so the calculation doesn't show which way it moves a threshold.", "threshold_shift_of_all_cells_V": {"mean": -0.189, "standard_error": 0.075, "cells": 126, "mean_from_the_stack_with_no_layer": 0.023}, "r2SCAN": {"vacuum_step_hafnia_less_silica_eV": -1.847, "slab_gap_eV": 3.371, "highest_filled_state_shares": {"Si": 0.0, "O": 0.95, "Hf": 0.05, "W": 0.0}, "lowest_empty_state_shares": {"Si": 0.01, "O": 0.38, "Hf": 0.04, "W": 0.57}, "threshold_shift_V": -0.56, "largest_force_left_eV_per_angstrom": 0.098, "dopants": {"W": {"effective_coordination_number": 4.3, "oxygen_bond_angstrom": 1.817, "share_of_its_oxygens_on_Si": 0.18, "share_of_its_oxygens_on_Hf": 0.65}}, "Si_O_Si_bridges": 45, "oxygens_on_one_Si": 6, "O_O_bonds": 0}, "structure_from_the_learned_potentials": {"cell_angstrom": [10.5, 10.5, 29.0], "elements": "Si O O O O O Si O O O O O Si Si O Si O O O Si O O O Si O Si Si Si O O Si Si O Si Si Si O O O Si Si O Si O O Si O O O O O Si O Si O O O O Si O Si O Si O O O O O O O O O O O O O O O Hf Hf O O O O O Hf Hf Hf Hf O O O O O O O Hf O Hf Hf O Hf O Hf Hf O O O O O Hf O O O O O O Hf O O O Hf O O Hf Hf O Hf O O Hf O Hf Hf O Hf O O O O O O Hf Hf W O O O O O O W W O W O O O O O", "tags": "1101111100111111100001001000011101100010000010000010101010100010111001111112221212212121112122112122222122211121121221121211111222122122111222111111111111111111", "positions_angstrom": [[9.833, 1.046, 11.826], [1.362, 6.093, 13.352], [5.498, 1.942, 7.934], [5.34, 7.871, 12.065], [0.226, 3.935, 14.362], [3.606, 7.896, 10.08], [2.518, 6.797, 9.592], [2.056, 2.066, 14.718], [8.62, 5.064, 6.835], [3.021, 6.167, 8.141], [0.226, 1.99, 12.763], [7.849, 3.706, 10.962], [4.972, 8.549, 10.647], [7.23, 2.519, 11.836], [4.027, 5.689, 12.794], [8.19, 6.578, 13.406], [6.107, 5.595, 11.109], [2.45, 4.68, 5.932], [6.457, 4.384, 8.163], [3.416, 8.642, 6.396], [3.221, 0.674, 7.574], [8.219, 5.81, 9.396], [1.993, 8.897, 7.192], [6.089, 3.212, 7.112], [6.61, 6.106, 13.623], [8.752, 9.887, 7.457], [2.376, 6.126, 6.626], [6.188, 8.374, 7.946], [5.011, 3.895, 6.109], [3.65, 1.679, 10.027], [2.471, 5.342, 12.397], [4.474, 1.1, 11.286], [9.232, 0.253, 6.157], [7.687, 5.304, 10.822], [0.345, 5.532, 14.532], [0.744, 7.982, 7.718], [3.233, 3.182, 7.927], [9.786, 8.64, 7.629], [1.107, 7.544, 9.25], [7.53, 5.58, 7.95], [8.826, 3.444, 6.736], [0.48, 1.343, 7.775], [0.002, 1.269, 6.215], [3.533, 9.895, 5.365], [2.304, 5.751, 10.82], [3.462, 3.5, 6.328], [7.404, 2.807, 6.264], [4.726, 8.61, 7.329], [8.807, 0.345, 8.776], [3.287, 2.171, 5.421], [0.911, 5.811, 16.001], [3.953, 1.818, 8.476], [8.227, 1.29, 11.713], [2.821, 0.724, 5.968], [2.217, 3.755, 12.628], [9.991, 2.781, 5.808], [5.744, 2.084, 11.429], [9.069, 2.975, 8.278], [5.472, 6.304, 12.434], [6.768, 6.92, 7.528], [9.789, 1.638, 8.835], [0.836, 6.633, 6.788], [1.211, 2.904, 13.616], [7.237, 9.408, 7.283], [4.898, 10.119, 10.884], [10.374, 1.518, 10.341], [9.847, 10.11, 12.581], [3.229, 7.18, 5.714], [1.272, 0.677, 5.454], [8.594, 6.042, 11.934], [7.146, 2.927, 13.434], [6.15, 8.382, 9.552], [3.482, 3.706, 17.979], [7.154, 2.048, 16.487], [8.917, 1.966, 20.009], [10.063, 5.421, 23.586], [2.006, 5.427, 23.625], [7.574, 3.679, 21.817], [2.291, 2.039, 18.26], [0.858, 0.172, 23.206], [5.78, 0.23, 14.466], [10.1, 3.671, 21.628], [2.007, 8.921, 23.625], [6.618, 7.507, 18.543], [4.808, 5.433, 23.567], [10.479, 0.014, 19.546], [3.438, 8.926, 22.09], [10.196, 3.691, 19.413], [3.711, 1.016, 14.554], [4.014, 8.953, 20.065], [4.809, 1.932, 23.568], [8.986, 5.453, 19.978], [10.1, 7.173, 21.629], [4.849, 7.178, 21.608], [3.558, 1.883, 19.93], [1.005, 8.823, 19.694], [8.691, 5.429, 22.113], [0.878, 1.908, 19.687], [8.691, 1.929, 22.112], [0.858, 7.174, 23.207], [7.576, 7.181, 21.817], [6.099, 0.181, 23.2], [4.808, 8.93, 23.564], [2.08, 5.261, 17.446], [0.86, 3.673, 23.207], [2.32, 0.173, 21.807], [4.848, 3.676, 21.612], [6.656, 10.343, 18.566], [4.355, 8.925, 17.776], [3.683, 5.513, 20.033], [6.101, 3.68, 23.2], [0.963, 3.498, 17.704], [8.938, 8.923, 19.906], [7.248, 5.431, 23.63], [6.001, 2.157, 19.272], [2.323, 3.676, 21.81], [10.063, 8.929, 23.584], [8.008, 8.929, 17.898], [8.594, 3.697, 18.128], [2.01, 1.922, 23.625], [1.965, 7.835, 17.278], [6.101, 7.181, 23.197], [6.564, 5.342, 16.524], [4.882, 7.502, 15.232], [4.828, 7.172, 19.435], [7.727, 5.606, 18.234], [0.947, 5.573, 19.113], [3.44, 1.926, 22.093], [7.251, 1.932, 23.635], [7.572, 0.182, 21.818], [4.765, 3.765, 19.542], [7.248, 8.932, 23.631], [3.439, 5.428, 22.092], [4.826, 0.213, 19.26], [2.32, 7.176, 21.805], [8.69, 8.932, 22.111], [9.156, 0.21, 18.004], [4.988, 2.525, 14.997], [3.813, 0.81, 17.559], [4.847, 0.179, 21.611], [10.068, 1.923, 23.581], [10.099, 0.169, 21.626], [10.359, 7.238, 19.573], [7.743, 1.708, 18.396], [2.738, 9.396, 17.115], [8.386, 0.824, 14.51], [1.454, 0.097, 17.856], [2.964, 9.785, 15.384], [3.572, 4.994, 15.521], [8.063, 9.105, 15.921], [4.047, 6.324, 17.679], [9.063, 9.606, 14.35], [4.899, 6.012, 16.069], [0.079, 9.365, 15.089], [6.656, 1.751, 14.802], [6.155, 5.175, 19.373], [3.608, 1.025, 12.628], [9.308, 6.082, 14.456], [8.247, 8.189, 13.434], [9.124, 7.139, 17.924]]}, "structure_after_r2SCAN": {"cell_angstrom": [10.5, 10.5, 29.0], "elements": "Si O O O O O Si O O O O O Si Si O Si O O O Si O O O Si O Si Si Si O O Si Si O Si Si Si O O O Si Si O Si O O Si O O O O O Si O Si O O O O Si O Si O Si O O O O O O O O O O O O O O O Hf Hf O O O O O Hf Hf Hf Hf O O O O O O O Hf O Hf Hf O Hf O Hf Hf O O O O O Hf O O O O O O Hf O O O Hf O O Hf Hf O Hf O O Hf O Hf Hf O Hf O O O O O O Hf Hf W O O O O O O W W O W O O O O O", "tags": "1101111100111111100001001000011101100010000010000010101010100010111001111112221212212121112122112122222122211121121221121211111222122122111222111111111111111111", "positions_angstrom": [[9.921, 1.235, 11.851], [1.423, 6.294, 13.262], [5.498, 1.942, 7.934], [5.375, 7.98, 12.038], [0.365, 4.194, 14.436], [3.626, 8.006, 10.042], [2.559, 6.872, 9.566], [2.176, 2.333, 14.748], [8.62, 5.064, 6.835], [3.021, 6.167, 8.141], [0.287, 2.219, 12.784], [8.019, 3.891, 10.964], [4.984, 8.662, 10.63], [7.33, 2.7, 11.776], [4.09, 5.821, 12.792], [8.232, 6.832, 13.42], [6.172, 5.671, 11.14], [2.45, 4.68, 5.932], [6.457, 4.384, 8.163], [3.416, 8.642, 6.396], [3.221, 0.674, 7.574], [8.241, 5.91, 9.367], [1.993, 8.897, 7.192], [6.089, 3.212, 7.112], [6.648, 6.322, 13.657], [8.752, 9.887, 7.457], [2.376, 6.126, 6.626], [6.188, 8.374, 7.946], [5.011, 3.895, 6.109], [3.685, 1.73, 10.041], [2.542, 5.496, 12.371], [4.596, 1.243, 11.281], [9.232, 0.253, 6.157], [7.763, 5.476, 10.829], [0.446, 5.806, 14.498], [0.744, 7.982, 7.718], [3.233, 3.182, 7.927], [9.786, 8.64, 7.629], [1.122, 7.576, 9.252], [7.53, 5.58, 7.95], [8.826, 3.444, 6.736], [0.48, 1.343, 7.775], [0.002, 1.269, 6.215], [3.533, 9.895, 5.365], [2.394, 5.831, 10.79], [3.462, 3.5, 6.328], [7.404, 2.807, 6.264], [4.726, 8.61, 7.329], [8.807, 0.345, 8.776], [3.287, 2.171, 5.421], [1.059, 6.28, 15.9], [3.953, 1.818, 8.476], [8.315, 1.461, 11.732], [2.821, 0.724, 5.968], [2.284, 3.922, 12.632], [9.991, 2.781, 5.808], [5.883, 2.226, 11.283], [9.069, 2.975, 8.278], [5.528, 6.427, 12.427], [6.768, 6.92, 7.528], [9.789, 1.638, 8.835], [0.836, 6.633, 6.788], [1.284, 3.125, 13.651], [7.237, 9.408, 7.283], [4.938, 10.225, 10.925], [10.421, 1.583, 10.33], [9.944, 10.312, 12.627], [3.229, 7.18, 5.714], [1.272, 0.677, 5.454], [8.585, 6.345, 11.916], [7.219, 3.198, 13.339], [6.166, 8.458, 9.549], [3.711, 4.385, 17.965], [7.448, 2.683, 16.427], [9.182, 2.66, 19.985], [10.356, 6.145, 23.569], [2.299, 6.151, 23.608], [7.867, 4.403, 21.8], [2.543, 2.704, 18.209], [1.151, 0.896, 23.189], [5.94, 0.61, 14.709], [10.394, 4.395, 21.612], [2.3, 9.645, 23.608], [6.885, 8.208, 18.613], [5.101, 6.157, 23.55], [10.722, 0.724, 19.525], [3.732, 9.65, 22.074], [10.479, 4.394, 19.375], [3.916, 1.41, 14.627], [4.275, 9.684, 20.058], [5.102, 2.656, 23.552], [9.264, 6.165, 19.968], [10.393, 7.897, 21.612], [5.142, 7.902, 21.592], [3.813, 2.585, 19.894], [1.276, 9.532, 19.673], [8.984, 6.153, 22.096], [1.147, 2.602, 19.651], [8.984, 2.653, 22.096], [1.152, 7.898, 23.191], [7.869, 7.905, 21.801], [6.392, 0.905, 23.184], [5.101, 9.654, 23.548], [2.319, 5.925, 17.34], [1.153, 4.397, 23.191], [2.613, 0.897, 21.79], [5.141, 4.4, 21.596], [6.888, 11.051, 18.557], [4.529, 9.495, 17.788], [3.936, 6.233, 20.013], [6.394, 4.404, 23.183], [1.212, 4.162, 17.661], [9.223, 9.634, 19.91], [7.541, 6.155, 23.613], [6.24, 2.876, 19.205], [2.616, 4.4, 21.794], [10.356, 9.653, 23.568], [8.239, 9.614, 17.957], [8.859, 4.401, 18.117], [2.303, 2.646, 23.608], [2.122, 8.32, 17.352], [6.394, 7.905, 23.181], [6.86, 6.054, 16.536], [5.152, 8.109, 15.179], [5.065, 7.881, 19.399], [7.993, 6.306, 18.247], [1.204, 6.23, 19.073], [3.733, 2.65, 22.076], [7.544, 2.656, 23.618], [7.866, 0.906, 21.802], [5.002, 4.482, 19.516], [7.541, 9.656, 23.614], [3.732, 6.152, 22.076], [5.069, 0.937, 19.241], [2.613, 7.9, 21.789], [8.984, 9.656, 22.095], [9.388, 0.9, 17.984], [5.174, 2.952, 14.984], [4.032, 1.414, 17.516], [5.14, 0.903, 21.595], [10.361, 2.647, 23.565], [10.392, 0.893, 21.609], [10.659, 7.918, 19.547], [7.998, 2.421, 18.371], [2.879, 9.911, 17.201], [8.512, 1.158, 14.487], [1.671, 0.741, 17.832], [3.104, 10.199, 15.467], [3.78, 5.623, 15.525], [8.162, 9.583, 15.982], [4.368, 6.956, 17.627], [9.145, 9.889, 14.384], [5.174, 6.617, 16.006], [0.156, 9.59, 15.108], [6.851, 2.149, 14.834], [6.406, 5.863, 19.348], [3.865, 1.292, 12.704], [9.386, 6.29, 14.401], [8.266, 8.441, 13.559], [9.39, 7.842, 17.939]]}, "run_times": ["melt and quench of 2 cells with the learned potential PET-MAD, 64 runs (160 atoms): 2,167 to 4,503 s each on 4 vCPUs (AMD EPYC, Intel Xeon).", "r²SCAN relaxation, 128 runs (160 atoms): 120 to 863 s each on 16 vCPUs (AMD EPYC, Intel Xeon).", "HSE06 single point, 4 runs (160 atoms): 440 to 1,287 s each on 16 vCPUs (AMD EPYC, Intel Xeon)."]}